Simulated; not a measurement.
{"formula": "Y2MnCoSi2C", "space_group": "Cm", "property": "surface energy and work function", "of": {"face": "(2 0 -1)", "terminations": ["Si, with Co at 0.42 Å beneath it as cut", "Si, with Mn at 0.52 Å beneath it as cut"]}, "method": {"name": "r²SCAN on a slab", "program": "dft", "known_error": "In our r²SCAN tests on four faces of Fe and Ni, work functions were 0.25 to 1.0 eV too low, and Fe's mean surface energy matched measurement; other magnets' are untested."}, "notes": ["The slab was started in the crystal's magnetic order, and no other was tried at the face.", "The surface stress is rough: in our test on one face of a metal, it went from 0.8 to 1.9 N/m with the mesh and the thickness.", "The moments are sizes, for each element's outermost atoms, however deep those lie. Each is within a sphere whose radius is about 0.4 of its atom's shortest bond, so a change in that bond at the face changes the value by that alone.", "The cut breaks 19.1 Y–Si (2.99 to 3.05 Å), 9.5 Mn–Co (2.85 Å), 4.8 Co–Si (2.36 Å), 4.8 Mn–Si (2.38 Å), 4.8 Si–Si (2.59 Å), 4.8 Y–Co (3.17 Å) and 4.8 Y–Mn (3.20 Å) bonds per nm², for the two new faces together.", "The slab's two sides differ, so its energy and stress are their means, and any pair of numbers is in the order of the terminations.", "The slab is bare and stoichiometric. A learned potential (PET-OMat) chose its cut and starting positions, from which r²SCAN relaxed it, with its middle held. A reconstruction may have been missed, and no other thickness was tried.", "The remaining notes are on the crystal's structure and ground state.", "r²SCAN puts the magnetic metals Cr, Fe and Co too low in energy beside many of their compounds, so one that has been made can seem unstable, most of all where that element is among its competing phases.", "r²SCAN can give a metal moments that are too large, or that the real one lacks, and can choose the wrong order."], "structure": {"cell": {"a": 10.651, "b": 3.894, "c": 6.822, "beta": 129.11}, "sites": [["Y", "2a", 0, 0, 0], ["Y", "2a", 0.1281, 0, 0.5897], ["Mn", "2a", 0.3651, 0, 0.2028], ["Co", "2a", 0.7659, 0, 0.3865], ["Si", "2a", 0.4076, 0, 0.5892], ["Si", "2a", 0.7091, 0, -0.0087], ["C", "2a", 0.5658, 0, 0.2949]], "relaxed_in": "r²SCAN", "starting_structure": "a calculated one from the Open Quantum Materials Database", "slab": {"atoms": 14, "thickness_A": 10.5, "surface_cell": {"a": 3.89, "b": 5.73, "gamma": 109.9}}}, "values": {"mean_surface_energy_J_per_m2": 1.82, "work_function_eV": [4.7, 4.75], "mean_tensile_surface_stress_averaged_over_directions_N_per_m": 0.4, "outer_atoms_move_out_from_slab_middle_A": [{"Si": 0.04}, {"Si": -0.06}], "moment_within_spheres_of_topmost_atoms_μB": [{"Co": 0.59, "Mn": 2.14}, {"Co": 0.71, "Mn": 2.54}], "their_moment_within_spheres_in_the_crystal_μB": [{"Co": 0.58, "Mn": 1.94}, {"Co": 0.58, "Mn": 1.94}]}, "ground_state": {"method": "r²SCAN", "program": "dft", "energy_above_hull_meV_per_atom": 5, "magnetic_order": "antiferromagnetic"}, "notes_on_the_results": {"notes": ["Another cut of this face gives 1.99 J/m², as the mean of its two sides."]}, "run_times": {"this_property": ["The learned potential PET-OMat, first guess at the structure, which DFT may not use (14 atoms): 14 s on 4 vCPUs (Intel Xeon).", "The learned potential PET-OMat, screening and relaxations of candidate slabs, 3 runs (at most 96 atoms): from 30 s (1 face) to 5.6 min (14 faces) on 16 vCPUs (AMD EPYC), summing to 7.9 min.", "r²SCAN relaxation in a fixed cell, 5 runs (spin-polarised, cell with vacuum): from 85 s (14 atoms, 100 k-points, 6 steps) to 7.9 min (42 atoms, 30 k-points, 7 steps) on 16 vCPUs (Intel Xeon), summing to 17 min.", "r²SCAN single point, 8 runs (spin-polarised): from 79 s (14 atoms, 196 k-points, cell with vacuum) to 6.7 min (42 atoms, 56 k-points, cell with vacuum) on 16 vCPUs (Intel Xeon), summing to 26 min.", "Together these used 14 vCPU-hours.", "These runs were for 5 cuts of its faces together."]}}